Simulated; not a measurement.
{"formula": "Sr3Fe2TeO9", "space_group": "P-3m1", "property": "dielectric response", "method": {"name": "r²SCAN+U (U = 2.5 eV on Fe) finite displacements for the vibrations and the Born charges, by forces and Berry phases, and HSE06 perturbation theory for the electronic permittivity, at 0 K, in its magnetic order", "program": "dft", "known_error": "In our tests of this method on magnetic insulators in which HSE06 gave a value, most of them with a U, the electronic permittivity was typically 5% from the measured one (12 crystals, whose mean errors reached 10%), and the static one typically 7% (15, many measured at room temperature, whose mean errors reached 21%)."}, "notes": ["Perturbation theory here doesn't take r²SCAN with spin, so the electronic permittivity is HSE06's, on the same structure.", "The indices and the reflectance, at normal incidence, hold well below the gap and above the vibrations, and the polarisability is by Clausius and Mossotti's relation. A single permittivity is a mean over directions, and the single index and the reflectance follow from the mean electronic permittivity. The principal indices are listed lowest first, and the birefringence is their spread.", "Tensors have x along a and y in the plane of a and b, and a Born tensor is that of the atom at its site's listed position, with a row for each direction of the field. An element's sites are numbered in the structure's order.", "The listed frequencies are harmonic, at Γ and transverse, with each degenerate set given once. Stability away from Γ wasn't calculated.", "The values leave out spin–orbit coupling.", "The remaining notes are on the crystal's structure and ground state.", "In our tests on oxides, the gap in r²SCAN with a U missed measured ones by 0.5 eV on average, and was about as often too wide as too narrow.", "r²SCAN+U can choose the wrong magnetic order, or give one to a crystal that really has none."], "values": {"static_permittivity": 27.5, "electronic_permittivity": 4.38, "ionic_permittivity": 23.1, "refractive_index": 2.09, "principal_refractive_indices": [2.061, 2.11, 2.11], "birefringence": 0.049, "reflectance_below_the_gap": 0.125, "electronic_polarisability_Å3_per_formula_unit": 23.5, "static_permittivity_tensor": [[29.2, 0, 0], [0, 29.2, 0], [0, 0, 24.1]], "electronic_permittivity_tensor": [[4.45, 0, 0], [0, 4.45, 0], [0, 0, 4.25]], "born_charges_e": [{"site": "Sr1", "mean": 2.53, "tensor": [[2.52, 0, 0], [0, 2.52, 0], [0, 0, 2.55]]}, {"site": "Sr2", "mean": 2.55, "tensor": [[2.56, 0, 0], [0, 2.56, 0], [0, 0, 2.54]]}, {"site": "Fe", "mean": 4.11, "tensor": [[4.27, 0, 0], [0, 4.27, 0], [0, 0, 3.77]]}, {"site": "Te", "mean": 5.42, "tensor": [[5.33, 0, 0], [0, 5.33, 0], [0, 0, 5.61]]}, {"site": "O1", "mean": -2.44, "tensor": [[-1.81, 0, 0], [0, -3.36, -0.89], [0, -0.61, -2.15]]}, {"site": "O2", "mean": -2.33, "tensor": [[-2.56, 0.45, -0.68], [0.45, -2.03, 0.39], [-0.74, 0.43, -2.39]]}], "infrared_active_frequencies_cm-1": [93, 112, 118, 132, 134, 234, 235, 251, 317, 331, 380, 430, 578, 651, 659, 786], "permittivity_that_each_adds": [5.46, 1.88, 0.3, 5.02, 2.22, 2.65, 1.07, 0.94, 1.12, 1.2, 0.09, 0.0, 0.21, 0.66, 0.34, 0.0], "other_optical_frequencies_cm-1": [45, 54, 102, 109, 120, 248, 302, 313, 396, 421, 592, 754], "highest_polar_longitudinal_frequency_cm-1": 788}, "structure": {"cell": {"a": 5.584, "c": 6.874}, "sites": [["Sr", "1a", 0, 0, 0], ["Sr", "2d", "1/3", "2/3", 0.3217], ["Fe", "2d", "1/3", "2/3", 0.8499], ["Te", "1b", 0, 0, 0.5], ["O", "3e", 0.5, 0, 0], ["O", "6i", 0.1622, 0.8378, 0.6605]], "relaxed_in": "r²SCAN+U (U = 2.5 eV on Fe)", "starting_structure": "a calculated one from the Materials Project"}, "ground_state": {"method": "r²SCAN+U", "program": "dft", "energy_above_hull_meV_per_atom": 0, "magnetic_order": "antiferromagnetic"}, "notes_on_the_results": {"notes": ["Of the 23.1 that the ions add to the mean permittivity, 5.46 comes from the vibration at 93 cm⁻¹ (kinetic energy 43% Sr, 34% O and 17% Te), 5.02 from that at 132 cm⁻¹ (67% Sr and 19% O) and 2.65 from that at 234 cm⁻¹ (61% O and 36% Fe). The polar vibrations' mean frequency, weighted by what each adds and taken over inverse squares, is 132 cm⁻¹.", "The lowest optical vibration's kinetic energy is 100% O, and the highest one's 94% O.", "The structure's symmetry forbids piezoelectricity.", "For comparison, the crystal was relaxed again and calculated wholly in PBEsol, with a U of 3.5 eV on Fe. Its volume there is 0.8% smaller. Its gap on the k-mesh is then 2.39 eV. That gives a mean electronic permittivity of 5.60 and no firm static one, with the lowest vibration at 58i cm⁻¹. That relaxation, and any run in PBEsol with phonons or Berry phases, count in this record's times, but not in its values."]}, "run_times": {"this_property": ["r²SCAN+U finite-difference Γ-point phonons with their ground state (15 atoms, 4×4×4 k-mesh, spin-polarised): 2.3 min on 16 vCPUs (AMD EPYC).", "r²SCAN+U single point with Berry-phase polarisation, 10 runs (15 atoms, 4×4×4 k-mesh, spin-polarised): 16 to 27 s each on 4 vCPUs (AMD EPYC), summing to 4.2 min.", "r²SCAN+U single point with Berry-phase polarisation, 3 runs (15 atoms, 4×4×4 k-mesh, spin-polarised): 11 to 13 s each on 16 vCPUs (AMD EPYC), summing to 36 s.", "HSE06 single point (15 atoms, 18 k-points, spin-polarised): 26 s on 16 vCPUs (AMD EPYC).", "HSE06 DFPT permittivity and Born charges with their ground state (15 atoms, 18 k-points, further k-points of its own for the field's response, spin-polarised): 3.9 min on 16 vCPUs (AMD EPYC).", "PBEsol+U single point, 2 runs (15 atoms, spin-polarised): 13 s (4×4×4 k-mesh) and 28 s (288 k-points) on 4 vCPUs (AMD EPYC).", "PBEsol+U relaxation (15 atoms, 4×4×4 k-mesh, spin-polarised, 7 steps): 28 s on 4 vCPUs (AMD EPYC).", "PBEsol+U single point with band energies (15 atoms, 288 k-points, bands at 38 k-points, spin-polarised): 16 s on 16 vCPUs (AMD EPYC).", "PBEsol+U single point with band energies, 3 runs (15 atoms, 288 k-points, spin-polarised): from 29 s (bands at 6 k-points) to 36 s (bands at 18 k-points) on 4 vCPUs (AMD EPYC), summing to 99 s.", "PBEsol+U DFPT Γ-point phonons, permittivity and Born charges with their ground state (15 atoms, 100 k-points, further k-points of its own for the field's response, spin-polarised): 92 s on 16 vCPUs (AMD EPYC).", "Together these used 2.9 vCPU-hours."]}}